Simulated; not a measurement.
{"formula": "CH8BLiN2O", "space_group": "C2/c", "property": "Bader charges", "method": {"name": "r²SCAN+rVV10, with Bader's analysis of the density", "program": "our DFT code", "known_error": "In our tests on over 100 crystals, our DFT code's and VASP's mean charges of an element differed by 0.01 e in the median, and by about 0.3 e at most, in perchlorates, where our DFT code's match a calculation with all the electrons."}, "notes": ["Sites are numbered by element in the order of the structure's list, and are given only where an element's atoms differ by 0.05 e or more.", "A Bader charge is not an oxidation state: in a salt it's usually smaller, and in an alloy it also counts how the atoms share the space.", "Our own script averages the atoms' charges, and gives any maximum of the density on a bond between two like atoms of a non-metal or metalloid to those atoms.", "The remaining notes are on the crystal's structure and ground state.", "The gap in r²SCAN+rVV10 is typically 20 to 30% too narrow, by our tests."], "structure": {"cell": {"a": 14.417, "b": 5.739, "c": 13.198, "beta": 119.12}, "sites": [["Li", "4e", 0, 0.2176, 0.25], ["Li", "4e", 0, 0.7491, 0.25], ["B", "8f", 0.1364, 0.4756, 0.3779], ["C", "8f", 0.103, -0.0057, 0.6343], ["O", "8f", 0.0437, 0.0145, 0.6788], ["N", "8f", 0.1204, 0.1746, 0.5811], ["N", "8f", 0.1501, 0.2111, 0.1377], ["H", "8f", 0.0512, 0.5007, 0.3769], ["H", "8f", 0.0727, 0.3147, 0.5618], ["H", "8f", 0.1362, 0.4131, 0.7985], ["H", "8f", 0.1491, 0.2697, 0.3648], ["H", "8f", 0.1585, 0.3235, 0.2005], ["H", "8f", 0.1647, 0.1592, 0.5412], ["H", "8f", 0.2083, 0.4592, 0.9704], ["H", "8f", 0.2054, 0.2177, 0.1115]], "relaxed_in": "r²SCAN+rVV10", "starting_structure": "a calculated one from the Materials Cloud three-dimensional crystals database, as copied in the data set Massive Atomic Diversity"}, "values": {"mean_charges_e": {"Li": 0.9, "B": 1.77, "C": 2.04, "O": -1.36, "N": -1.29, "H": -0.1}, "charges_of_unlike_sites_e": {"H1": -0.68, "H2": 0.45, "H3": -0.67, "H4": -0.66, "H5": 0.46, "H6": 0.48, "H7": -0.63, "H8": 0.47}, "mean_basin_volumes_Å3": {"Li": 3.2, "B": 3.8, "C": 3.9, "O": 17.1, "N": 16.6, "H": 7.1}}, "ground_state": {"method": "r²SCAN+rVV10", "program": "our DFT code", "energy_above_hull_meV_per_atom": 270, "magnetic_order": "none"}, "run_times": {"this_property": ["Our DFT code, r²SCAN+rVV10 single point with Bader charges (56 atoms, 100 k-points): 23 s on 16 vCPUs (AMD EPYC)."]}}